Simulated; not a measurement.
{"formula": "HgCd2Te3", "space_group": "Cmc2_1", "property": "point defect", "of": {"defect": "Hg on Cd's site"}, "method": {"name": "r²SCAN+rVV10 supercell at one k-point, searched from several starting structures in PBEsol, corrected for its size, and set against HSE06's band edges", "program": "VASP 6.6.1, with our DFT code for the band edges and the permittivity, and pydefect 0.10.1 for the correction"}, "notes": ["Charges from +2 to −2 were calculated, in a supercell of 48 atoms whose images lie 11.0 Å apart. There, at one mean-value k-point, away from Γ, VASP relaxed 16 defect structures with PBEsol, and then, with r²SCAN+rVV10, the best at each charge that the defect held. A relaxation stops, often at its first step in the second functional, once it is predicted to gain under 4 meV more in the first or 8 meV in the second, and that gain is counted. One that runs out of steps may have up to 50 meV left. The size correction (after Kumagai and Oba) uses a static permittivity of 12.5 to 13.5 by axis.", "An electron that might trap itself beside it wasn't sought. Only the nearest neighbours are listed, so longer bonds may be left out.", "The remaining notes are on the crystal's structure and ground state.", "The ground state's two gaps alone don't show whether spin–orbit coupling has inverted the bands.", "Without spin–orbit coupling, a narrow gap in r²SCAN+rVV10 of a compound of Sb, Te, Hg or Tl can be too wide as well as too narrow.", "With spin–orbit coupling a gap in r²SCAN+rVV10 is usually too narrow, unless the bands are inverted, so it needn't be nearer the real one than the gap without."], "caution": "Some of these results are doubtful; see the notes after them.", "values": {"host_band_gap_eV": 1.06, "stable_charges": [0], "transition_levels": [], "formation_energy_with_fermi_level_at_valence_band_top_eV": {"+2": 0.97, "0": 0.01}, "formation_energy_with_fermi_level_in_mid_gap_eV": 0.01, "growth_for_these_energies": {"favours_the_defect": "most", "chemical_potentials_from_elements_at_0_K_eV": {"Hg": 0.0, "Cd": -0.71}, "in_equilibrium_with": ["the phases into which the crystal would decompose, in its place", "solid CdTe from the Materials Project", "solid HgTe from the Materials Project"]}}, "structure": {"cell": {"a": 13.802, "b": 7.971, "c": 7.563}, "sites": [["Hg", "4a", 0, 0.1668, 0], ["Cd", "8b", 0.1669, 0.3333, 0.4988], ["Te", "4a", 0, 0.167, 0.374], ["Te", "8b", 0.1669, 0.3338, 0.8723]], "relaxed_in": "r²SCAN+rVV10", "starting_structure": "a calculated one from the Open Quantum Materials Database"}, "ground_state": {"method": "r²SCAN+rVV10", "program": "our DFT code", "energy_above_hull_meV_per_atom": 8, "magnetic_order": "none"}, "notes_on_the_results": {"notes": ["Aligned by the mean electrostatic potential, HSE06's valence-band top lies 0.21 eV below r²SCAN+rVV10's, and its conduction-band bottom 0.20 eV above r²SCAN+rVV10's, whose gap is 0.65 eV with the supercell's settings. These values leave out spin–orbit coupling, which narrows the ground state's gap by 0.25 eV. Unless it is said below, a deep level stays put while those edges move, so its depth changes by that edge's shift.", "The defect is neutral at every Fermi level, with no level in the gap. No positive state was found to be stable in the gap (though the crossing (+2/0) lies only 0.48 eV inside the valence band).", "At a charge of 0, it has 4 Te at 2.83 Å, where Cd had 4 Te at 2.82 Å.", "These energies put the crystal 8 meV per atom above its competing phases of other formulas, which is within the functional's error, so it is taken as level with them, which narrows the chemical potentials' range or fixes them.", "Another form of this crystal is 4 meV per atom lower, so this one may be unstable to a distortion that this supercell can't hold."], "on_the_method": {"known_error": "This sort of defect wasn't checked systematically, but donors' levels deeper than 0.1 eV were 0.4 eV from measured ones on average, and anion vacancies' 0.6 eV; formation energies were 0.5 eV off for Schottky and Frenkel pairs, nearly all in halides, and a like calculation of neutral oxygen vacancies was 0.8 eV off."}}, "run_times": {"this_property": ["Our DFT code, r²SCAN single point, 2 runs (12 atoms): 16 s (3×3×3 k-mesh) and 32 s (90 k-points) on 4 vCPUs (AMD EPYC).", "Our DFT code, r²SCAN single point with band energies (12 atoms, 60 k-points, bands at 70 k-points): 29 s on 16 vCPUs (AMD EPYC).", "Our DFT code, r²SCAN single point with band energies (12 atoms, 60 k-points, bands at 4 k-points): 26 s on 4 vCPUs (AMD EPYC).", "Our DFT code, HSE06 single point (12 atoms, 36 k-points): 2.9 min on 16 vCPUs (AMD EPYC).", "Our DFT code, r²SCAN single point with band energies (12 atoms, 60 k-points, bands at 4 k-points): 28 s on 4 vCPUs (AMD EPYC).", "Our DFT code, r²SCAN DFPT Γ-point phonons, permittivity and Born charges with their ground state (12 atoms, 90 k-points, further k-points of its own for the field's response): 3.2 min on 16 vCPUs (AMD EPYC).", "pydefect, finite-size charge corrections, 13 runs: 2 to 3 s each on 4 vCPUs, summing to 27 s.", "Its runs, timed or not, include those on the perfect crystal, and any on an element, but not those behind its hull of competing phases."]}}